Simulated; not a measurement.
{"formula": "Sc6TiRh5", "space_group": "Cmmm", "property": "magnetic ground state among collinear orders", "method": {"name": "r²SCAN", "program": "dft", "known_error": "On metals with no moment on V to Ni or in an f shell in our tests, it told rightly whether a magnet has a net moment or is an antiferromagnet in 4 of 7, gave moments to 7 of 18 that have no magnetic order, and made weak magnets' moments several times too large. Its competing phases and elements may have used any of our builds. Put on one zero, their energies agreed within 0.13 meV per atom in nine of ten, but about one magnetic run in fifty ended in another state."}, "notes": ["The moments are spins alone, and a site's is that within a sphere whose radius is about 0.4 of its atom's shortest bond.", "A label such as Sc1 counts that element's sites, in the structure's order.", "r²SCAN can give a metal moments that are too large, or that the real one lacks, and can choose the wrong order."], "caution": "Some of these results are doubtful; see the notes after them.", "values": {"magnetic_order": "antiferromagnetic", "kind_of_order_is_decided_in_this_method": true, "net_moment_μB_per_formula_unit": 0.0, "site_moments_μB": {"Sc1": [0.09, -0.09], "Sc2": [0.06, -0.06], "Ti": [1.39, -1.39]}, "list_of_orders": [{"order": "the ground state's order (spins opposed in none of the Ti–Ti pairs at 4.54 Å, all at 6.62 Å and all at 7.20 Å)", "energy_meV_per_magnetic_atom": -26}, {"order": "spins opposed in none of the Ti–Ti pairs at 4.54 Å, all at 6.62 Å and none at 7.20 Å", "energy_meV_per_magnetic_atom": -9.7}, {"order": "spins opposed in all of the Ti–Ti pairs at 4.54 Å, all at 6.62 Å and half at 7.20 Å", "energy_meV_per_magnetic_atom": -7.9}, {"order": "spins opposed in none of the Ti–Ti pairs at 4.54 Å, none at 6.62 Å and all at 7.20 Å", "energy_meV_per_magnetic_atom": -3.7}, {"order": "parallel spins", "energy_meV_per_magnetic_atom": 0}]}, "structure": {"cell": {"a": 4.546, "b": 13.682, "c": 6.605}, "sites": [["Sc", "4k", 0, 0, 0.2633], ["Sc", "8n", 0, 0.33, 0.2536], ["Ti", "2b", 0.5, 0, 0], ["Rh", "2c", 0.5, 0, 0.5], ["Rh", "4i", 0, 0.1618, 0], ["Rh", "4j", 0, 0.1685, 0.5]], "relaxed_in": "r²SCAN", "starting_structure": "a calculated one from the Alexandria database"}, "ground_state": {"method": "r²SCAN", "program": "dft", "energy_above_hull_meV_per_atom": 66}, "notes_on_the_results": {"notes": ["By their coarse meshes of k-points, the list's energies can be several meV off.", "Spins are parallel out to 4.55 Å, and opposed in all of the Ti–Ti pairs at 6.60 Å and in all at 7.21 Å.", "This is the lowest state found from seven collinear starts. The list's distances and energies, per Ti, are from rougher runs with fewer k-points, on the structure relaxed from parallel spins. With the two compared states relaxed and with the full k-points, this state lies 20 meV per Ti below parallel spins. The list leaves out further states, from +2.9 up."]}}